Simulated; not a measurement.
{"material": "amorphous Hf₀.₉Al₀.₁O₁.₉₅ on GaN", "family": "amorphous insulators on GaN and silicon carbide", "design": {"channel": "GaN", "host": "Hf", "guest": "Al", "share": 0.1, "nitrogen": 0}, "what": "one periodic stack of amorphous Hf₀.₉Al₀.₁O₁.₉₅ and GaN(0001), with two interfaces", "formula": "Al4Ga120Hf33H18N120O81", "method": "Quenched from the melt with the learned potential PET-MAD, and partly relaxed in r²SCAN with the channel's inner planes held. The barriers use this stack's line-up, HSE06 edges for the channel, and dielectric-dependent PBE0 edges for the vibrating glass. The channel is two mirrored halves, whose backs are capped with hydrogen and face each other across a gap.", "check_against_measurements": {"summary": "Barriers for holes were compared with 18 photoemission values from three groups, mostly of simple oxides on GaN. A change of insulator within one group's values was 0.63 eV off, against 1.03 eV for predicting no change, but among the metal oxides alone it was hardly better than predicting no change. Barriers for electrons failed the same check (1.6 eV off, no better than no change), and oxynitrides, the interface's own dipole and the other properties are unchecked.", "properties": {"barrier for holes": {"bar": "missed, with an error in a change of 0.63 eV, where 0.5 was allowed and predicting no change gives 1.03", "least_change_taken_as_resolved": "0.65 eV"}}, "failed": {"barrier for electrons": "an error in a change of 1.63 eV, against a bar of 0.50 and 1.60 for predicting no change"}}, "known_limit": "Against 12 measured cases on GaN and SiC, ten of this method's conduction edges were within about 0.8 eV, as often high as low. MgO's was about 3 eV too low, and that of an oxide of Al and Ti 1.5 eV too high. So a change in the barrier for electrons between insulators was no better than predicting none.", "caveats": ["By our own rule, a cell is partly crystallised if its cations' strongest Bragg peak is over half a perfect crystal's. Glassy ones have 0.15 to 0.4 of it, and some lie between.", "The hybrid's gaps of these glasses can miss those of real films by about 2 eV either way. Silica's is 9.9 eV against a measured 8.9 (Afanas'ev and Stesmans, 2000), and MgO's barriers on GaN are 2.3 eV for holes and 0.1 for electrons, against a measured 1.2 and 2.8 (Supardan and colleagues, 2019)."], "against_photoemission": "This very pair wasn't compared. In the check's HfO₂ on GaN, the barrier for holes is 0.31 eV above the median of 2 series of measurements (whose values span 1.3 eV). This design may miss by another amount.", "quench_ps": 13.8, "partly_crystallised": false, "strongest_bragg_peak_of_the_cations": 0.315, "barriers_ev": {"electrons": 1.909, "holes": 1.006}, "r2scan_gap_at_one_k_point_ev": 2.242, "largest_force_left_ev_angstrom": 0.107, "structure_from_learned_potential": {"lattice_angstrom": [[9.567, 5.524, 0.0], [-9.567, 5.524, 0.0], [0.0, 0.0, 44.294]], "sites_fractional": [["Ga", 0.0002, 0.4945, 0.6314], ["Ga", 0.1712, 0.8289, 0.6336], ["Ga", 0.0014, 0.9963, 0.6344], ["Ga", 0.168, 0.3262, 0.6316], ["Ga", 0.3317, 0.6603, 0.6337], ["Ga", 0.3327, 0.1597, 0.633], ["Ga", 0.4984, 0.4968, 0.6324], ["Ga", 0.6673, 0.8247, 0.6353], ["Ga", 0.5037, 0.9985, 0.6361], ["Ga", 0.6608, 0.3274, 0.6315], ["Ga", 0.8353, 0.6613, 0.6345], ["Ga", 0.8315, 0.1612, 0.6361], ["N", 0.1672, 0.661, 0.6184], ["N", 0.3383, 0.9963, 0.6189], ["N", 0.1666, 0.1571, 0.6181], ["N", 0.3325, 0.4961, 0.6183], ["N", 0.5014, 0.8295, 0.6213], ["N", 0.496, 0.3295, 0.6182], ["N", 0.6689, 0.6609, 0.6192], ["N", 0.8318, 0.9946, 0.6204], ["N", 0.6682, 0.1634, 0.6198], ["N", 0.8317, 0.495, 0.619], ["N", 0.0016, 0.8289, 0.6203], ["N", 0.9977, 0.3257, 0.6192], ["Ga", 0.1672, 0.6664, 0.5746], ["Ga", 0.3345, 0.9997, 0.5751], ["Ga", 0.1666, 0.1647, 0.5745], ["Ga", 0.3332, 0.4998, 0.5745], ["Ga", 0.5004, 0.8333, 0.5759], ["Ga", 0.4989, 0.3328, 0.5744], ["Ga", 0.6673, 0.6663, 0.575], ["Ga", 0.8331, 0.9995, 0.5758], ["Ga", 0.667, 0.1655, 0.5753], ["Ga", 0.833, 0.5, 0.5747], ["Ga", 0.0004, 0.833, 0.5755], ["Ga", 0.999, 0.3315, 0.575], ["N", 0.0, 0.5, 0.5604], ["N", 0.1667, 0.8333, 0.5604], ["N", 0.0, 0.0, 0.5604], ["N", 0.1667, 0.3333, 0.5604], ["N", 0.3333, 0.6667, 0.5604], ["N", 0.3333, 0.1667, 0.5604], ["N", 0.5, 0.5, 0.5604], ["N", 0.6667, 0.8333, 0.5604], ["N", 0.5, 0.0, 0.5604], ["N", 0.6667, 0.3333, 0.5604], ["N", 0.8333, 0.6667, 0.5604], ["N", 0.8333, 0.1667, 0.5604], ["Ga", 0.0, 0.5, 0.5162], ["Ga", 0.1667, 0.8333, 0.5162], ["Ga", 0.0, 0.0, 0.5162], ["Ga", 0.1667, 0.3333, 0.5162], ["Ga", 0.3333, 0.6667, 0.5162], ["Ga", 0.3333, 0.1667, 0.5162], ["Ga", 0.5, 0.5, 0.5162], ["Ga", 0.6667, 0.8333, 0.5162], ["Ga", 0.5, 0.0, 0.5162], ["Ga", 0.6667, 0.3333, 0.5162], ["Ga", 0.8333, 0.6667, 0.5162], ["Ga", 0.8333, 0.1667, 0.5162], ["N", 0.1667, 0.6667, 0.5017], ["N", 0.3333, 1.0, 0.5017], ["N", 0.1667, 0.1667, 0.5017], ["N", 0.3333, 0.5, 0.5017], ["N", 0.5, 0.8333, 0.5017], ["N", 0.5, 0.3333, 0.5017], ["N", 0.6667, 0.6667, 0.5017], ["N", 0.8333, 1.0, 0.5017], ["N", 0.6667, 0.1667, 0.5017], ["N", 0.8333, 0.5, 0.5017], ["N", 0.0, 0.8333, 0.5017], ["N", 1.0, 0.3333, 0.5017], ["Ga", 0.1667, 0.6667, 0.4575], ["Ga", 0.3333, 1.0, 0.4575], ["Ga", 0.1667, 0.1667, 0.4575], ["Ga", 0.3333, 0.5, 0.4575], ["Ga", 0.5, 0.8333, 0.4575], ["Ga", 0.5, 0.3333, 0.4575], ["Ga", 0.6667, 0.6667, 0.4575], ["Ga", 0.8333, 1.0, 0.4575], ["Ga", 0.6667, 0.1667, 0.4575], ["Ga", 0.8333, 0.5, 0.4575], ["Ga", 0.0, 0.8333, 0.4575], ["Ga", 1.0, 0.3333, 0.4575], ["N", 0.0, 0.5, 0.4431], ["N", 0.1667, 0.8333, 0.4431], ["N", 0.0, 0.0, 0.4431], ["N", 0.1667, 0.3333, 0.4431], ["N", 0.3333, 0.6667, 0.4431], ["N", 0.3333, 0.1667, 0.4431], ["N", 0.5, 0.5, 0.4431], ["N", 0.6667, 0.8333, 0.4431], ["N", 0.5, 0.0, 0.4431], ["N", 0.6667, 0.3333, 0.4431], ["N", 0.8333, 0.6667, 0.4431], ["N", 0.8333, 0.1667, 0.4431], ["Ga", 0.0, 0.5, 0.3989], ["Ga", 0.1667, 0.8333, 0.3989], ["Ga", 0.0, 0.0, 0.3989], ["Ga", 0.1667, 0.3333, 0.3989], ["Ga", 0.3333, 0.6667, 0.3989], ["Ga", 0.3333, 0.1667, 0.3989], ["Ga", 0.5, 0.5, 0.3989], ["Ga", 0.6667, 0.8333, 0.3989], ["Ga", 0.5, 0.0, 0.3989], ["Ga", 0.6667, 0.3333, 0.3989], ["Ga", 0.8333, 0.6667, 0.3989], ["Ga", 0.8333, 0.1667, 0.3989], ["N", 0.1667, 0.6667, 0.3844], ["N", 0.3333, 1.0, 0.3844], ["N", 0.1667, 0.1667, 0.3844], ["N", 0.3333, 0.5, 0.3844], ["N", 0.5, 0.8333, 0.3844], ["N", 0.5, 0.3333, 0.3844], ["N", 0.6667, 0.6667, 0.3844], ["N", 0.8333, 1.0, 0.3844], ["N", 0.6667, 0.1667, 0.3844], ["N", 0.8333, 0.5, 0.3844], ["N", 0.0, 0.8333, 0.3844], ["N", 1.0, 0.3333, 0.3844], ["H", 0.3333, 1.0, 0.3614], ["H", 0.1667, 0.1667, 0.3614], ["H", 0.3333, 0.5, 0.3614], ["H", 0.5, 0.8333, 0.3614], ["H", 0.6667, 0.6667, 0.3614], ["H", 0.6667, 0.1667, 0.3614], ["H", 0.8333, 0.5, 0.3614], ["H", 0.0, 0.8333, 0.3614], ["H", 1.0, 0.3333, 0.3614], ["Ga", 0.0084, 0.4994, 1.0], ["Ga", 0.1692, 0.8327, 0.0013], ["Ga", 0.0029, 0.0017, 0.9971], ["Ga", 0.1692, 0.3334, 0.002], ["Ga", 0.3339, 0.6654, 0.0016], ["Ga", 0.3369, 0.1659, 0.0008], ["Ga", 0.5048, 0.5007, 0.0017], ["Ga", 0.6671, 0.8329, 0.0016], ["Ga", 0.5017, 0.9982, 0.9996], ["Ga", 0.6655, 0.3283, 0.9993], ["Ga", 0.8386, 0.6747, 0.9988], ["Ga", 0.835, 0.1657, 0.001], ["N", 0.1683, 0.6655, 0.0157], ["N", 0.3366, 0.0002, 0.0144], ["N", 0.1687, 0.1641, 0.0137], ["N", 0.3371, 0.5, 0.0153], ["N", 0.5007, 0.8336, 0.0149], ["N", 0.5018, 0.3301, 0.0151], ["N", 0.6724, 0.6699, 0.0153], ["N", 0.8372, 0.9995, 0.014], ["N", 0.6664, 0.1646, 0.0146], ["N", 0.8356, 0.5007, 0.0113], ["N", 0.0032, 0.8379, 0.0141], ["N", 0.0024, 0.3326, 0.0155], ["Ga", 0.1667, 0.6663, 0.0592], ["Ga", 0.3341, 0.0001, 0.0586], ["Ga", 0.1664, 0.1654, 0.0584], ["Ga", 0.334, 0.5001, 0.0591], ["Ga", 0.5001, 0.8337, 0.0589], ["Ga", 0.5003, 0.3326, 0.0589], ["Ga", 0.668, 0.6674, 0.059], ["Ga", 0.8347, 0.0001, 0.0583], ["Ga", 0.6664, 0.1663, 0.0586], ["Ga", 0.8336, 0.5003, 0.0575], ["Ga", 0.0001, 0.8344, 0.0582], ["Ga", 0.0002, 0.3335, 0.0591], ["N", 0.0, 0.5, 0.0731], ["N", 0.1667, 0.8333, 0.0731], ["N", 0.0, 0.0, 0.0731], ["N", 0.1667, 0.3333, 0.0731], ["N", 0.3333, 0.6667, 0.0731], ["N", 0.3333, 0.1667, 0.0731], ["N", 0.5, 0.5, 0.0731], ["N", 0.6667, 0.8333, 0.0731], ["N", 0.5, 0.0, 0.0731], ["N", 0.6667, 0.3333, 0.0731], ["N", 0.8333, 0.6667, 0.0731], ["N", 0.8333, 0.1667, 0.0731], ["Ga", 0.0, 0.5, 0.1173], ["Ga", 0.1667, 0.8333, 0.1173], ["Ga", 0.0, 0.0, 0.1173], ["Ga", 0.1667, 0.3333, 0.1173], ["Ga", 0.3333, 0.6667, 0.1173], ["Ga", 0.3333, 0.1667, 0.1173], ["Ga", 0.5, 0.5, 0.1173], ["Ga", 0.6667, 0.8333, 0.1173], ["Ga", 0.5, 0.0, 0.1173], ["Ga", 0.6667, 0.3333, 0.1173], ["Ga", 0.8333, 0.6667, 0.1173], ["Ga", 0.8333, 0.1667, 0.1173], ["N", 0.1667, 0.6667, 0.1317], ["N", 0.3333, 1.0, 0.1317], ["N", 0.1667, 0.1667, 0.1317], ["N", 0.3333, 0.5, 0.1317], ["N", 0.5, 0.8333, 0.1317], ["N", 0.5, 0.3333, 0.1317], ["N", 0.6667, 0.6667, 0.1317], ["N", 0.8333, 1.0, 0.1317], ["N", 0.6667, 0.1667, 0.1317], ["N", 0.8333, 0.5, 0.1317], ["N", 0.0, 0.8333, 0.1317], ["N", 1.0, 0.3333, 0.1317], ["Ga", 0.1667, 0.6667, 0.1759], ["Ga", 0.3333, 1.0, 0.1759], ["Ga", 0.1667, 0.1667, 0.1759], ["Ga", 0.3333, 0.5, 0.1759], ["Ga", 0.5, 0.8333, 0.1759], ["Ga", 0.5, 0.3333, 0.1759], ["Ga", 0.6667, 0.6667, 0.1759], ["Ga", 0.8333, 1.0, 0.1759], ["Ga", 0.6667, 0.1667, 0.1759], ["Ga", 0.8333, 0.5, 0.1759], ["Ga", 0.0, 0.8333, 0.1759], ["Ga", 1.0, 0.3333, 0.1759], ["N", 0.0, 0.5, 0.1904], ["N", 0.1667, 0.8333, 0.1904], ["N", 0.0, 0.0, 0.1904], ["N", 0.1667, 0.3333, 0.1904], ["N", 0.3333, 0.6667, 0.1904], ["N", 0.3333, 0.1667, 0.1904], ["N", 0.5, 0.5, 0.1904], ["N", 0.6667, 0.8333, 0.1904], ["N", 0.5, 0.0, 0.1904], ["N", 0.6667, 0.3333, 0.1904], ["N", 0.8333, 0.6667, 0.1904], ["N", 0.8333, 0.1667, 0.1904], ["Ga", 0.0, 0.5, 0.2345], ["Ga", 0.1667, 0.8333, 0.2345], ["Ga", 0.0, 0.0, 0.2345], ["Ga", 0.1667, 0.3333, 0.2345], ["Ga", 0.3333, 0.6667, 0.2345], ["Ga", 0.3333, 0.1667, 0.2345], ["Ga", 0.5, 0.5, 0.2345], ["Ga", 0.6667, 0.8333, 0.2345], ["Ga", 0.5, 0.0, 0.2345], ["Ga", 0.6667, 0.3333, 0.2345], ["Ga", 0.8333, 0.6667, 0.2345], ["Ga", 0.8333, 0.1667, 0.2345], ["N", 0.1667, 0.6667, 0.249], ["N", 0.3333, 1.0, 0.249], ["N", 0.1667, 0.1667, 0.249], ["N", 0.3333, 0.5, 0.249], ["N", 0.5, 0.8333, 0.249], ["N", 0.5, 0.3333, 0.249], ["N", 0.6667, 0.6667, 0.249], ["N", 0.8333, 1.0, 0.249], ["N", 0.6667, 0.1667, 0.249], ["N", 0.8333, 0.5, 0.249], ["N", 0.0, 0.8333, 0.249], ["N", 1.0, 0.3333, 0.249], ["H", 0.3333, 1.0, 0.272], ["H", 0.1667, 0.1667, 0.272], ["H", 0.3333, 0.5, 0.272], ["H", 0.5, 0.8333, 0.272], ["H", 0.6667, 0.6667, 0.272], ["H", 0.6667, 0.1667, 0.272], ["H", 0.8333, 0.5, 0.272], ["H", 0.0, 0.8333, 0.272], ["H", 1.0, 0.3333, 0.272], ["O", 0.4166, 0.8749, 0.8948], ["O", 0.921, 0.9645, 0.8914], ["O", 0.4015, 0.1941, 0.7323], ["Hf", 0.2004, 0.3943, 0.7557], ["Al", 0.3676, 0.1263, 0.8736], ["Hf", 0.2304, 0.4951, 0.9291], ["O", 0.2178, 0.7202, 0.7794], ["O", 0.5329, 0.7381, 0.7818], ["Hf", 0.6003, 0.5255, 0.7638], ["O", 0.7709, 0.2767, 0.7265], ["O", 0.4881, 0.4392, 0.8024], ["O", 0.2776, 0.5042, 0.8], ["Hf", 0.751, 0.8572, 0.7652], ["Hf", 0.2211, 0.764, 0.8707], ["O", 0.0747, 0.8035, 0.8961], ["O", 0.7391, 0.2421, 0.7991], ["O", 0.6447, 0.3392, 0.6734], ["Hf", 0.6062, 0.045, 0.8776], ["O", 0.7932, 0.09, 0.851], ["O", 0.2998, 0.3686, 0.9103], ["O", 0.2741, 0.9644, 0.8506], ["O", 0.7723, 0.2146, 0.8959], ["O", 0.1136, 0.2121, 0.8505], ["O", 0.4451, 0.9377, 0.7971], ["Hf", 0.9748, 0.2572, 0.8663], ["O", 0.2004, 0.2464, 0.7862], ["O", 0.1857, 0.3334, 0.9606], ["Al", 0.0558, 0.9338, 0.8764], ["Hf", 0.8397, 0.8191, 0.7013], ["Hf", 0.8457, 0.3818, 0.7656], ["O", 0.4804, 0.4901, 0.6747], ["O", 0.9823, 0.9877, 0.6771], ["O", 0.4726, 0.0083, 0.735], ["Hf", 0.6862, 0.5101, 0.9347], ["O", 0.5483, 0.5027, 0.9628], ["O", 0.6492, 0.3016, 0.9558], ["Hf", 0.2011, 0.1868, 0.9328], ["Hf", 0.4127, 0.8195, 0.7565], ["Hf", 0.1577, 0.5897, 0.7038], ["O", 0.2958, 0.6905, 0.8392], ["O", 0.3467, 0.1635, 0.9563], ["O", 0.0087, 0.0185, 0.9534], ["Hf", 0.4571, 0.6678, 0.8244], ["O", 0.7019, 0.6775, 0.9096], ["Al", 0.4938, 0.1485, 0.9406], ["O", 0.3646, 0.4957, 0.8531], ["O", 0.1704, 0.6311, 0.907], ["O", 0.058, 0.6765, 0.8408], ["O", 0.8588, 0.7066, 0.956], ["O", 0.9729, 0.5689, 0.7305], ["O", 0.3522, 0.1545, 0.6749], ["O", 0.163, 0.8156, 0.9609], ["O", 0.8259, 0.1467, 0.6788], ["Hf", 0.0135, 0.1791, 0.6996], ["O", 0.656, 0.6951, 0.7328], ["O", 0.6228, 0.6826, 0.8518], ["O", 0.6603, 0.8413, 0.9595], ["Hf", 0.242, 0.1151, 0.7604], ["O", 0.8352, 0.1802, 0.9606], ["O", 0.5726, 0.879, 0.8428], ["O", 0.0818, 0.3862, 0.7185], ["O", 0.2048, 0.8258, 0.6736], ["O", 0.0411, 0.3389, 0.9093], ["Hf", 0.871, 0.3239, 0.9317], ["O", 0.6639, 0.4635, 0.7237], ["Hf", 0.8113, 0.8646, 0.9296], ["Hf", 0.7737, 0.8893, 0.8525], ["Hf", 0.4809, 0.3362, 0.7002], ["Hf", 0.8166, 0.4654, 0.6978], ["O", 0.6794, 0.4081, 0.7779], ["O", 0.3878, 0.1557, 0.797], ["O", 0.9136, 0.8105, 0.7436], ["O", 0.859, 0.5008, 0.9217], ["O", 0.5308, 0.8305, 0.7188], ["Hf", 0.6608, 0.0464, 0.714], ["Hf", 0.5028, 0.5323, 0.8861], ["O", 0.5584, 0.4041, 0.9029], ["O", 0.3205, 0.6297, 0.6759], ["O", 0.7521, 0.6876, 0.7905], ["O", 0.4953, 0.9978, 0.9565], ["Hf", 0.8696, 0.6512, 0.8227], ["O", 0.8443, 0.6551, 0.6781], ["O", 0.2075, 0.0842, 0.8942], ["O", 0.1695, 0.9567, 0.7294], ["O", 0.0321, 0.3993, 0.777], ["O", 0.017, 0.4126, 0.8422], ["O", 0.5619, 0.1294, 0.8422], ["O", 0.6646, 0.7814, 0.6764], ["O", 0.1364, 0.1953, 0.7348], ["Hf", 0.0429, 0.6783, 0.9323], ["O", 0.9504, 0.5872, 0.7886], ["O", 0.4273, 0.6342, 0.9106], ["O", 0.1631, 0.926, 0.7874], ["O", 0.8268, 0.987, 0.7242], ["O", 0.1569, 0.2851, 0.6711], ["Hf", 0.5831, 0.308, 0.8175], ["O", 0.3118, 0.5997, 0.7361], ["Hf", 0.1193, 0.5624, 0.8103], ["Hf", 0.6562, 0.0371, 0.8077], ["Hf", 0.4917, 0.8218, 0.9317], ["O", 0.9345, 0.8414, 0.8455], ["O", 0.671, 0.9983, 0.7634], ["Hf", 0.4788, 0.6362, 0.7051], ["O", 0.3425, 0.6652, 0.9599], ["O", 0.7929, 0.9439, 0.8075], ["O", 0.9914, 0.4974, 0.6735], ["O", 0.0404, 0.4996, 0.9581], ["O", 0.7285, 0.4768, 0.84], ["O", 0.2409, 0.7793, 0.7262], ["O", 0.4206, 0.4488, 0.7342], ["Al", 0.3183, 0.9812, 0.8099], ["Hf", 0.3312, 0.9848, 0.7017], ["O", 0.6723, 0.915, 0.9044], ["Hf", 0.2906, 0.3261, 0.8258], ["Hf", 0.0805, 0.7702, 0.7539], ["O", 0.5208, 0.0179, 0.6782], ["O", 0.4172, 0.2722, 0.8506], ["O", 0.4855, 0.1288, 0.9014]]}, "structure_after_r2scan": {"lattice_angstrom": [[9.567, 5.524, 0.0], [-9.567, 5.524, 0.0], [0.0, 0.0, 44.294]], "sites_fractional": [["Ga", 0.9979, 0.497, 0.6315], ["Ga", 0.1689, 0.8318, 0.6334], ["Ga", 0.9988, 0.999, 0.6345], ["Ga", 0.165, 0.3282, 0.6315], ["Ga", 0.3289, 0.6622, 0.6337], ["Ga", 0.3313, 0.1624, 0.6328], ["Ga", 0.4962, 0.4992, 0.6325], ["Ga", 0.6646, 0.8271, 0.6349], ["Ga", 0.5009, 0.0005, 0.6359], ["Ga", 0.6591, 0.3299, 0.6317], ["Ga", 0.8333, 0.6644, 0.6344], ["Ga", 0.8289, 0.1635, 0.6358], ["N", 0.165, 0.6634, 0.6184], ["N", 0.3363, 0.9987, 0.6188], ["N", 0.1646, 0.1595, 0.6182], ["N", 0.3302, 0.4981, 0.6182], ["N", 0.4987, 0.8312, 0.621], ["N", 0.4946, 0.3322, 0.6182], ["N", 0.6668, 0.6631, 0.6191], ["N", 0.8296, 0.9969, 0.6202], ["N", 0.6656, 0.1656, 0.6196], ["N", 0.8298, 0.4976, 0.6189], ["N", 0.9995, 0.8317, 0.6201], ["N", 0.9953, 0.3282, 0.6191], ["Ga", 0.167, 0.6666, 0.5747], ["Ga", 0.3344, 1.0, 0.5751], ["Ga", 0.1664, 0.1649, 0.5746], ["Ga", 0.333, 0.5, 0.5746], ["Ga", 0.5001, 0.8336, 0.5759], ["Ga", 0.4989, 0.3331, 0.5745], ["Ga", 0.6672, 0.6665, 0.5751], ["Ga", 0.8329, 0.9997, 0.5758], ["Ga", 0.6667, 0.1658, 0.5754], ["Ga", 0.8328, 0.5003, 0.5748], ["Ga", 0.0001, 0.8334, 0.5756], ["Ga", 0.9987, 0.3319, 0.575], ["N", 0.0, 0.5, 0.5604], ["N", 0.1667, 0.8333, 0.5604], ["N", 0.0, 0.0, 0.5604], ["N", 0.1667, 0.3333, 0.5604], ["N", 0.3333, 0.6667, 0.5604], ["N", 0.3333, 0.1667, 0.5604], ["N", 0.5, 0.5, 0.5604], ["N", 0.6667, 0.8333, 0.5604], ["N", 0.5, 0.0, 0.5604], ["N", 0.6667, 0.3333, 0.5604], ["N", 0.8333, 0.6667, 0.5604], ["N", 0.8333, 0.1667, 0.5604], ["Ga", 0.0, 0.5, 0.5162], ["Ga", 0.1667, 0.8333, 0.5162], ["Ga", 0.0, 0.0, 0.5162], ["Ga", 0.1667, 0.3333, 0.5162], ["Ga", 0.3333, 0.6667, 0.5162], ["Ga", 0.3333, 0.1667, 0.5162], ["Ga", 0.5, 0.5, 0.5162], ["Ga", 0.6667, 0.8333, 0.5162], ["Ga", 0.5, 0.0, 0.5162], ["Ga", 0.6667, 0.3333, 0.5162], ["Ga", 0.8333, 0.6667, 0.5162], ["Ga", 0.8333, 0.1667, 0.5162], ["N", 0.1667, 0.6667, 0.5017], ["N", 0.3333, 1.0, 0.5017], ["N", 0.1667, 0.1667, 0.5017], ["N", 0.3333, 0.5, 0.5017], ["N", 0.5, 0.8333, 0.5017], ["N", 0.5, 0.3333, 0.5017], ["N", 0.6667, 0.6667, 0.5017], ["N", 0.8333, 1.0, 0.5017], ["N", 0.6667, 0.1667, 0.5017], ["N", 0.8333, 0.5, 0.5017], ["N", 0.0, 0.8333, 0.5017], ["N", 1.0, 0.3333, 0.5017], ["Ga", 0.1667, 0.6667, 0.4575], ["Ga", 0.3333, 1.0, 0.4575], ["Ga", 0.1667, 0.1667, 0.4575], ["Ga", 0.3333, 0.5, 0.4575], ["Ga", 0.5, 0.8333, 0.4575], ["Ga", 0.5, 0.3333, 0.4575], ["Ga", 0.6667, 0.6667, 0.4575], ["Ga", 0.8333, 1.0, 0.4575], ["Ga", 0.6667, 0.1667, 0.4575], ["Ga", 0.8333, 0.5, 0.4575], ["Ga", 0.0, 0.8333, 0.4575], ["Ga", 1.0, 0.3333, 0.4575], ["N", 0.0, 0.5, 0.4431], ["N", 0.1667, 0.8333, 0.4431], ["N", 0.0, 0.0, 0.4431], ["N", 0.1667, 0.3333, 0.4431], ["N", 0.3333, 0.6667, 0.4431], ["N", 0.3333, 0.1667, 0.4431], ["N", 0.5, 0.5, 0.4431], ["N", 0.6667, 0.8333, 0.4431], ["N", 0.5, 0.0, 0.4431], ["N", 0.6667, 0.3333, 0.4431], ["N", 0.8333, 0.6667, 0.4431], ["N", 0.8333, 0.1667, 0.4431], ["Ga", 0.0, 0.5, 0.3989], ["Ga", 0.1667, 0.8333, 0.3989], ["Ga", 0.0, 0.0, 0.3989], ["Ga", 0.1667, 0.3333, 0.3989], ["Ga", 0.3333, 0.6667, 0.3989], ["Ga", 0.3333, 0.1667, 0.3989], ["Ga", 0.5, 0.5, 0.3989], ["Ga", 0.6667, 0.8333, 0.3989], ["Ga", 0.5, 0.0, 0.3989], ["Ga", 0.6667, 0.3333, 0.3989], ["Ga", 0.8333, 0.6667, 0.3989], ["Ga", 0.8333, 0.1667, 0.3989], ["N", 0.1667, 0.6667, 0.3844], ["N", 0.3333, 1.0, 0.3844], ["N", 0.1667, 0.1667, 0.3844], ["N", 0.3333, 0.5, 0.3844], ["N", 0.5, 0.8333, 0.3844], ["N", 0.5, 0.3333, 0.3844], ["N", 0.6667, 0.6667, 0.3844], ["N", 0.8333, 1.0, 0.3844], ["N", 0.6667, 0.1667, 0.3844], ["N", 0.8333, 0.5, 0.3844], ["N", 0.0, 0.8333, 0.3844], ["N", 1.0, 0.3333, 0.3844], ["H", 0.3333, 1.0, 0.3614], ["H", 0.1667, 0.1667, 0.3614], ["H", 0.3333, 0.5, 0.3614], ["H", 0.5, 0.8333, 0.3614], ["H", 0.6667, 0.6667, 0.3614], ["H", 0.6667, 0.1667, 0.3614], ["H", 0.8333, 0.5, 0.3614], ["H", 0.0, 0.8333, 0.3614], ["H", 1.0, 0.3333, 0.3614], ["Ga", 0.0075, 0.5027, 0.9997], ["Ga", 0.1687, 0.8355, 0.0006], ["Ga", 0.0017, 0.0043, 0.9968], ["Ga", 0.1688, 0.3371, 0.0016], ["Ga", 0.3337, 0.6686, 0.0013], ["Ga", 0.3358, 0.1692, 0.0003], ["Ga", 0.5046, 0.5035, 0.0011], ["Ga", 0.6657, 0.8356, 0.0012], ["Ga", 0.5011, 0.0019, 0.9993], ["Ga", 0.665, 0.3313, 0.999], ["Ga", 0.8385, 0.6768, 0.9987], ["Ga", 0.8346, 0.1688, 0.0004], ["N", 0.1681, 0.6686, 0.0155], ["N", 0.336, 0.0034, 0.0142], ["N", 0.168, 0.1672, 0.0134], ["N", 0.3372, 0.5032, 0.015], ["N", 0.5001, 0.837, 0.0147], ["N", 0.5015, 0.3329, 0.0148], ["N", 0.6721, 0.6726, 0.015], ["N", 0.8364, 0.0022, 0.0137], ["N", 0.6662, 0.1676, 0.0145], ["N", 0.8349, 0.5028, 0.0116], ["N", 0.003, 0.8407, 0.014], ["N", 0.0019, 0.3356, 0.0152], ["Ga", 0.1667, 0.6667, 0.059], ["Ga", 0.334, 0.0004, 0.0584], ["Ga", 0.1663, 0.1657, 0.0582], ["Ga", 0.3341, 0.5005, 0.0589], ["Ga", 0.5, 0.8342, 0.0587], ["Ga", 0.5003, 0.3329, 0.0587], ["Ga", 0.6679, 0.6677, 0.0587], ["Ga", 0.8346, 0.0004, 0.0581], ["Ga", 0.6663, 0.1666, 0.0584], ["Ga", 0.8335, 0.5005, 0.0575], ["Ga", 0.0001, 0.8347, 0.0581], ["Ga", 0.0001, 0.3337, 0.0588], ["N", 0.0, 0.5, 0.0731], ["N", 0.1667, 0.8333, 0.0731], ["N", 0.0, 0.0, 0.0731], ["N", 0.1667, 0.3333, 0.0731], ["N", 0.3333, 0.6667, 0.0731], ["N", 0.3333, 0.1667, 0.0731], ["N", 0.5, 0.5, 0.0731], ["N", 0.6667, 0.8333, 0.0731], ["N", 0.5, 0.0, 0.0731], ["N", 0.6667, 0.3333, 0.0731], ["N", 0.8333, 0.6667, 0.0731], ["N", 0.8333, 0.1667, 0.0731], ["Ga", 0.0, 0.5, 0.1173], ["Ga", 0.1667, 0.8333, 0.1173], ["Ga", 0.0, 0.0, 0.1173], ["Ga", 0.1667, 0.3333, 0.1173], ["Ga", 0.3333, 0.6667, 0.1173], ["Ga", 0.3333, 0.1667, 0.1173], ["Ga", 0.5, 0.5, 0.1173], ["Ga", 0.6667, 0.8333, 0.1173], ["Ga", 0.5, 0.0, 0.1173], ["Ga", 0.6667, 0.3333, 0.1173], ["Ga", 0.8333, 0.6667, 0.1173], ["Ga", 0.8333, 0.1667, 0.1173], ["N", 0.1667, 0.6667, 0.1317], ["N", 0.3333, 1.0, 0.1317], ["N", 0.1667, 0.1667, 0.1317], ["N", 0.3333, 0.5, 0.1317], ["N", 0.5, 0.8333, 0.1317], ["N", 0.5, 0.3333, 0.1317], ["N", 0.6667, 0.6667, 0.1317], ["N", 0.8333, 1.0, 0.1317], ["N", 0.6667, 0.1667, 0.1317], ["N", 0.8333, 0.5, 0.1317], ["N", 0.0, 0.8333, 0.1317], ["N", 1.0, 0.3333, 0.1317], ["Ga", 0.1667, 0.6667, 0.1759], ["Ga", 0.3333, 1.0, 0.1759], ["Ga", 0.1667, 0.1667, 0.1759], ["Ga", 0.3333, 0.5, 0.1759], ["Ga", 0.5, 0.8333, 0.1759], ["Ga", 0.5, 0.3333, 0.1759], ["Ga", 0.6667, 0.6667, 0.1759], ["Ga", 0.8333, 1.0, 0.1759], ["Ga", 0.6667, 0.1667, 0.1759], ["Ga", 0.8333, 0.5, 0.1759], ["Ga", 0.0, 0.8333, 0.1759], ["Ga", 1.0, 0.3333, 0.1759], ["N", 0.0, 0.5, 0.1904], ["N", 0.1667, 0.8333, 0.1904], ["N", 0.0, 0.0, 0.1904], ["N", 0.1667, 0.3333, 0.1904], ["N", 0.3333, 0.6667, 0.1904], ["N", 0.3333, 0.1667, 0.1904], ["N", 0.5, 0.5, 0.1904], ["N", 0.6667, 0.8333, 0.1904], ["N", 0.5, 0.0, 0.1904], ["N", 0.6667, 0.3333, 0.1904], ["N", 0.8333, 0.6667, 0.1904], ["N", 0.8333, 0.1667, 0.1904], ["Ga", 0.0, 0.5, 0.2345], ["Ga", 0.1667, 0.8333, 0.2345], ["Ga", 0.0, 0.0, 0.2345], ["Ga", 0.1667, 0.3333, 0.2345], ["Ga", 0.3333, 0.6667, 0.2345], ["Ga", 0.3333, 0.1667, 0.2345], ["Ga", 0.5, 0.5, 0.2345], ["Ga", 0.6667, 0.8333, 0.2345], ["Ga", 0.5, 0.0, 0.2345], ["Ga", 0.6667, 0.3333, 0.2345], ["Ga", 0.8333, 0.6667, 0.2345], ["Ga", 0.8333, 0.1667, 0.2345], ["N", 0.1667, 0.6667, 0.249], ["N", 0.3333, 1.0, 0.249], ["N", 0.1667, 0.1667, 0.249], ["N", 0.3333, 0.5, 0.249], ["N", 0.5, 0.8333, 0.249], ["N", 0.5, 0.3333, 0.249], ["N", 0.6667, 0.6667, 0.249], ["N", 0.8333, 1.0, 0.249], ["N", 0.6667, 0.1667, 0.249], ["N", 0.8333, 0.5, 0.249], ["N", 0.0, 0.8333, 0.249], ["N", 1.0, 0.3333, 0.249], ["H", 0.3333, 1.0, 0.272], ["H", 0.1667, 0.1667, 0.272], ["H", 0.3333, 0.5, 0.272], ["H", 0.5, 0.8333, 0.272], ["H", 0.6667, 0.6667, 0.272], ["H", 0.6667, 0.1667, 0.272], ["H", 0.8333, 0.5, 0.272], ["H", 0.0, 0.8333, 0.272], ["H", 1.0, 0.3333, 0.272], ["O", 0.4121, 0.8829, 0.8944], ["O", 0.9152, 0.9738, 0.8909], ["O", 0.3962, 0.2024, 0.732], ["Hf", 0.1953, 0.4031, 0.7558], ["Al", 0.3611, 0.1346, 0.8735], ["Hf", 0.2267, 0.5027, 0.9287], ["O", 0.2133, 0.7291, 0.7791], ["O", 0.5281, 0.7475, 0.7815], ["Hf", 0.5957, 0.5338, 0.7639], ["O", 0.7695, 0.2872, 0.7265], ["O", 0.4825, 0.4474, 0.8022], ["O", 0.2735, 0.5144, 0.8001], ["Hf", 0.7472, 0.8667, 0.7652], ["Hf", 0.2157, 0.7728, 0.8707], ["O", 0.068, 0.8108, 0.896], ["O", 0.735, 0.2508, 0.7989], ["O", 0.6437, 0.3474, 0.6732], ["Hf", 0.6005, 0.0539, 0.8772], ["O", 0.7884, 0.1006, 0.8504], ["O", 0.2954, 0.3758, 0.9097], ["O", 0.271, 0.9735, 0.8505], ["O", 0.7671, 0.2213, 0.8959], ["O", 0.106, 0.2239, 0.8501], ["O", 0.4402, 0.9465, 0.7968], ["Hf", 0.9676, 0.2684, 0.8662], ["O", 0.1981, 0.2576, 0.7862], ["O", 0.1808, 0.3394, 0.9602], ["Al", 0.0492, 0.9411, 0.8765], ["Hf", 0.8341, 0.8259, 0.7014], ["Hf", 0.8409, 0.3909, 0.766], ["O", 0.4771, 0.4972, 0.6744], ["O", 0.9758, 0.9934, 0.6768], ["O", 0.4691, 0.0176, 0.7347], ["Hf", 0.6837, 0.5169, 0.9341], ["O", 0.5421, 0.5058, 0.9619], ["O", 0.6472, 0.3079, 0.9554], ["Hf", 0.1979, 0.1955, 0.9325], ["Hf", 0.4084, 0.8284, 0.7565], ["Hf", 0.1536, 0.5982, 0.7041], ["O", 0.2914, 0.701, 0.8392], ["O", 0.3435, 0.1711, 0.9559], ["O", 0.0038, 0.0232, 0.9532], ["Hf", 0.453, 0.6795, 0.8244], ["O", 0.6996, 0.6879, 0.91], ["Al", 0.4899, 0.1555, 0.9404], ["O", 0.3628, 0.5078, 0.8529], ["O", 0.1659, 0.6385, 0.9067], ["O", 0.0548, 0.6888, 0.8401], ["O", 0.8573, 0.7058, 0.9561], ["O", 0.9703, 0.5799, 0.7302], ["O", 0.3514, 0.1627, 0.6744], ["O", 0.1613, 0.8216, 0.9603], ["O", 0.8207, 0.1529, 0.6782], ["Hf", 0.0075, 0.187, 0.7], ["O", 0.6522, 0.7038, 0.7326], ["O", 0.6204, 0.6948, 0.8514], ["O", 0.6538, 0.8457, 0.9594], ["Hf", 0.2381, 0.1248, 0.7605], ["O", 0.8333, 0.1849, 0.9601], ["O", 0.5692, 0.8902, 0.8426], ["O", 0.0767, 0.3936, 0.7184], ["O", 0.2001, 0.8334, 0.6735], ["O", 0.0369, 0.3487, 0.909], ["Hf", 0.8655, 0.3303, 0.9316], ["O", 0.6615, 0.4742, 0.7233], ["Hf", 0.8058, 0.8769, 0.9293], ["Hf", 0.7706, 0.9007, 0.8519], ["Hf", 0.4789, 0.3449, 0.7003], ["Hf", 0.8141, 0.474, 0.6981], ["O", 0.6734, 0.4155, 0.7775], ["O", 0.3862, 0.1643, 0.7962], ["O", 0.9105, 0.8206, 0.7433], ["O", 0.8545, 0.5059, 0.9198], ["O", 0.5265, 0.838, 0.7187], ["Hf", 0.6561, 0.0541, 0.7139], ["Hf", 0.502, 0.5449, 0.8857], ["O", 0.5574, 0.4153, 0.9018], ["O", 0.3154, 0.6363, 0.6757], ["O", 0.7477, 0.6965, 0.7901], ["O", 0.4919, 0.0053, 0.9563], ["Hf", 0.8652, 0.6612, 0.8225], ["O", 0.8403, 0.6633, 0.6777], ["O", 0.201, 0.0924, 0.8938], ["O", 0.1664, 0.9662, 0.7294], ["O", 0.0287, 0.4108, 0.7768], ["O", 0.0095, 0.4229, 0.8419], ["O", 0.5569, 0.1383, 0.8418], ["O", 0.6595, 0.7878, 0.676], ["O", 0.1316, 0.2033, 0.7348], ["Hf", 0.0359, 0.6839, 0.932], ["O", 0.945, 0.5962, 0.7884], ["O", 0.4223, 0.6432, 0.9098], ["O", 0.1588, 0.9355, 0.7874], ["O", 0.8215, 0.9952, 0.7238], ["O", 0.149, 0.2911, 0.6711], ["Hf", 0.5782, 0.3174, 0.8174], ["O", 0.3068, 0.6081, 0.736], ["Hf", 0.1154, 0.5731, 0.8102], ["Hf", 0.6514, 0.0468, 0.8073], ["Hf", 0.4852, 0.8288, 0.9313], ["O", 0.9308, 0.8522, 0.8451], ["O", 0.6666, 0.0074, 0.7631], ["Hf", 0.4742, 0.6438, 0.7053], ["O", 0.3378, 0.6711, 0.9598], ["O", 0.789, 0.9542, 0.8071], ["O", 0.9884, 0.5059, 0.6732], ["O", 0.0333, 0.5057, 0.9577], ["O", 0.7236, 0.4872, 0.8394], ["O", 0.2377, 0.7891, 0.7259], ["O", 0.4168, 0.4573, 0.7338], ["Al", 0.3144, 0.9906, 0.8097], ["Hf", 0.3269, 0.9928, 0.7017], ["O", 0.6677, 0.9252, 0.9048], ["Hf", 0.2847, 0.3376, 0.826], ["Hf", 0.0775, 0.7803, 0.7539], ["O", 0.5159, 0.0226, 0.6778], ["O", 0.4089, 0.2786, 0.85], ["O", 0.4788, 0.1371, 0.9012]]}, "definitions": "The barrier for holes is the channel's valence edge less the insulator's, and that for electrons is the insulator's conduction edge less the channel's. By our own rule, the glass's valence edge passes over one filled level for every 20 anions, which in oxides usually puts it 0.2 to 0.7 eV under the highest, and with nitrogen can put it further. Its conduction edge passes over up to as many empty levels that are spread over fewer than ten atoms.", "run_times": ["r²SCAN and HSE06 on the channel's crystal (4 atoms): 11 s on 16 vCPUs (Intel Xeon).", "melt, quench and vibrations of the glass with PET-MAD, 6 runs (103 atoms): 2,058 to 2,235 s each on 4 vCPUs (AMD EPYC).", "r²SCAN relaxation of the glass in the DFT code, 6 runs (103 atoms): 117 to 565 s each on 16 vCPUs (AMD EPYC, Intel Xeon).", "levels of the glass in the DFT code, once with HSE06 and twice with dielectric-dependent PBE0, 6 runs (103 atoms): 446 to 1,844 s each on 16 vCPUs (AMD EPYC, Intel Xeon).", "melt and quench of the insulator on the channel with PET-MAD, 10 runs (286 atoms): 1,303 to 2,314 s each on 16 vCPUs (AMD EPYC).", "r²SCAN relaxation of the stack in the DFT code, 10 runs (376 atoms): 416 to 977 s each on 16 vCPUs (AMD EPYC)."]}